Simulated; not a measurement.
{"formula": "BiFeO3", "space_group": "R3c", "property": "the elastic constants, and the bulk, shear and Young's moduli", "method": {"name": "small strains, starting from the crystal as relaxed in r²SCAN", "program": "our DFT code", "run_in": "r²SCAN", "as_run": ["Our DFT code strained the relaxed crystal, in r²SCAN."], "by_quantity": ["bulk modulus: r²SCAN, Hill's mean"], "in_general": "The cell is strained slightly along each independent direction, its atoms are relaxed, and the elastic constants are read from the stresses, in the ground state's own method and magnetic order. The moduli are Hill's means for a dense polycrystal at 0 K. They say how a perfect crystal gives at first, and nothing of when it yields or breaks. Our DFT code, VASP or ABINIT gives the forces and stresses, and our own scripts fit the constants to them. Outside our DFT code they also relax the atoms, and they correct VASP's stress for its cutoff."}, "notes": ["Our DFT code strained the relaxed crystal, in r²SCAN."], "caution": "Some of these results are doubtful; see the notes after them.", "values": {"bulk_modulus_in_GPa": 109, "shear_modulus_in_GPa": 37, "Young's_modulus_in_GPa": 99}, "structure": {"cell": {"a": 5.578, "c": 13.867}, "sites": [["Bi", "6a", 0, 0, 0], ["Fe", "6a", 0, 0, 0.2218], ["O", "18b", 0.1091, 0.3512, 0.2851]], "relaxed_in": "r²SCAN", "starting_structure": "a measured one from the Crystallography Open Database"}, "notes_on_the_results": {"notes": ["Elastic constants in GPa (atoms relaxed under strains of about 1%, x along a and y in the plane of a and b): C₁₁ = 223, C₁₂ = 121, C₁₃ = 47.4, C₃₃ = 152, C₄₄ = 32.7, C₁₄ = 28.0.", "A polycrystal, by Hill's mean: bulk modulus 109 GPa, shear modulus 36.7 GPa, Young's modulus 99.1 GPa, Poisson's ratio 0.35. The crystal is so anisotropic that the mean is only a rough guide, since Reuss's and Voigt's bounds put the shear modulus between 24.6 and 48.8 GPa."]}, "run_times": {"this_calculation": ["Our DFT code, r²SCAN relaxation in a fixed cell for the elastic constants, 5 runs (10 atoms, 196 k-points, spin-polarised): from 10 s (1 step) to 2.6 min (5 steps) on 16 vCPUs, summing to 5.7 min."]}}